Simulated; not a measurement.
{"formula": "C14H9ClN2O2", "space_group": "P2_1", "property": "spin–orbit splittings at the band edges", "method": {"name": "r²SCAN with spin–orbit coupling", "program": "dft", "known_error": "In our tests on 11 semiconductors with no atom heavier than tellurium, r²SCAN's split-off energies were typically 5% under the measured ones (in Carrier and Wei, arXiv:cond-mat/0403409), while its gaps are usually too narrow, and its spin splittings have had only one test against measurement (Sakano et al., arXiv:1205.3005)."}, "notes": ["The bands, and so the gap, were made self-consistent with spin–orbit coupling, with no atom moved.", "Coordinates of k are in the reciprocal axes of the conventional cell.", "The remaining notes are on the crystal's structure and ground state.", "In a crystal of molecules, the gap in r²SCAN+rVV10 was typically 35 to 45% narrower than by G₀W₀ in our tests."], "structure": {"cell": {"a": 6.236, "b": 4.945, "c": 18.701, "beta": 97.1}, "sites": [["C", "2a", 0, -0.0277, 0.1201], ["C", "2a", 0.0292, 0.6164, 0.2954], ["C", "2a", 0.0452, 0.7008, 0.5836], ["C", "2a", 0.0455, 0.3038, 0.2202], ["C", "2a", 0.073, 0.8243, 0.3488], ["C", "2a", 0.0902, 0.5, 0.6346], ["C", "2a", 0.0817, 0.7714, 0.0795], ["C", "2a", 0.1321, 0.0954, 0.1769], ["C", "2a", 0.1644, 0.2248, 0.452], ["C", "2a", 0.2857, 0.8528, 0.3842], ["C", "2a", 0.2974, 0.6963, 0.0957], ["C", "2a", 0.3281, 0.0541, 0.4364], ["C", "2a", 0.3484, 0.0184, 0.1917], ["C", "2a", 0.4316, 0.8183, 0.1511], ["H", "2a", -0.0202, 0.6752, 0.0356], ["H", "2a", 0.1663, 0.537, 0.8928], ["H", "2a", 0.1706, 0.8391, 0.5715], ["H", "2a", 0.199, 0.3802, 0.4926], ["H", "2a", 0.252, 0.4741, 0.6622], ["H", "2a", 0.3942, 0.5674, 0.3305], ["H", "2a", 0.402, 0.2551, 0.8375], ["H", "2a", 0.4526, 0.1175, 0.2344], ["H", "2a", 0.4908, 0.0751, 0.4638], ["O", "2a", 0.1728, 0.0728, 0.7357], ["O", "2a", 0.4488, 0.6929, 0.3698], ["N", "2a", 0.1613, 0.8631, 0.786], ["N", "2a", 0.1699, 0.4555, 0.2708], ["Cl", "2a", 0.402, 0.4448, 0.0455]], "relaxed_in": "r²SCAN+rVV10", "starting_structure": "a measured one from the Crystallography Open Database"}, "values": {"r²SCAN_gap_without_the_coupling_eV": 3.07, "r²SCAN_gap_with_the_coupling_eV": 3.07, "valence_top_at": "near k = (0.28, 0.47, 0.28)", "conduction_bottom_at": "near k = (0.19, 0.01, 0.11)", "valence_spin_splitting_meV": 0, "conduction_spin_splitting_meV": 0}, "ground_state": {"method": "r²SCAN+rVV10", "program": "dft", "energy_above_hull_meV_per_atom": 320, "magnetic_order": "none"}, "notes_on_the_results": {"notes": ["Without the coupling, neither edge is a threefold level that lies clear of the other bands, so no split-off energy is given.", "Spins at the valence edge: the band's two branches lie within 1 meV of each other. The edge is a valley away from the k-points at which time reversal makes them meet, so it has no linear coefficient.", "Spins at the conduction edge: the band's two branches lie within 1 meV of each other. The edge is a valley away from the k-points at which time reversal makes them meet, so it has no linear coefficient.", "The remaining notes are on the crystal's structure and ground state.", "Its volume ends 7% smaller than in the measured structure from which it began. The calculation leaves out thermal and zero-point expansion."]}, "run_times": {"this_property": ["r²SCAN single point, 2 runs (56 atoms): 8 s (18 k-points) and 32 s (72 k-points) on 16 vCPUs.", "r²SCAN single point with band energies, 4 runs (56 atoms, 18 k-points): from 13 s (bands at 10 k-points) to 29 s (bands at 69 k-points) on 16 vCPUs (AMD EPYC), summing to 83 s.", "r²SCAN+SOC single point with band energies (56 atoms, 18 k-points, with a search for the band edges over many further k-points): 1.8 min on 16 vCPUs (AMD EPYC).", "Together these used 61 vCPU-minutes."]}}